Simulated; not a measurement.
{"formula": "CaWO4", "space_group": "I4_1/a", "property": "point defect", "of": {"defect": "interstitial O"}, "method": {"name": "HSE06 supercell at one k-point, with the atoms held where r²SCAN left them after a search in PBEsol, and corrected for its size", "program": "VASP 6.6.1, with our DFT code for the band gap and the permittivities, and pydefect 0.10.1 for the correction", "known_error": "This sort of defect wasn't checked systematically, but donors' levels deeper than 0.1 eV were 0.3 eV from measured ones on average, and anion vacancies' 0.5 eV; it binds localised holes less deeply than our study in r²SCAN, by up to 2 eV in the widest gaps."}, "notes": ["Charges from +2 to −2 were calculated, in a supercell of 60 atoms whose images lie 10.0 Å apart. There, at one mean-value k-point, away from Γ, VASP relaxed 16 defect structures with PBEsol, and then, with r²SCAN, the best at each charge that the defect held. A relaxation stops, often at its first step in the second functional, once it is predicted to gain under 4 meV more in the first or 8 meV in the second, and that gain is counted. One that runs out of steps may have up to 50 meV left. The size correction (after Kumagai and Oba) uses a static permittivity of 9.3 to 10.9 by axis.", "Each charge's spin was chosen in PBEsol, at a k-point that splits degenerate levels, so a higher one may be the true one. Only its likeliest places were calculated, so a lower one may have been missed. Only the nearest neighbours are listed, so longer bonds may be left out.", "In such a compound of W, HSE06's gap may be too wide as well as too narrow, and the levels' depths err with it.", "The remaining notes are on the crystal's structure and ground state.", "In a wide-gap oxide of Ti, V, Nb, Ta, Mo or W, the gap in r²SCAN is typically 0 to 15% below the measured edge of absorption, by our tests."], "caution": "Some of these results are doubtful; see the notes after them.", "values": {"host_band_gap_eV": 5.68, "stable_charges": [1, 0, -2], "further_charges_may_be_stable": true, "transition_levels": [{"charges": "+1/0", "above_valence_band_eV": 1.1, "below_conduction_band_eV": 4.58}, {"charges": "0/-2", "above_valence_band_eV": 3.08, "below_conduction_band_eV": 2.6}]}, "structure": {"origin_choice": 2, "cell": {"a": 5.243, "c": 11.341}, "sites": [["Ca", "4a", 0, 0.25, 0.125], ["W", "4b", 0, 0.25, 0.625], ["O", "16f", 0.1535, 0.0087, 0.711]], "relaxed_in": "r²SCAN", "starting_structure": "a calculated one from the Materials Project"}, "ground_state": {"method": "r²SCAN", "program": "our DFT code", "energy_above_hull_meV_per_atom": 0, "magnetic_order": "none"}, "notes_on_the_results": {"notes": ["VASP then ran HSE06 on six of the defect's structures and on the perfect cell, with the atoms held. Those are the states that were stable in r²SCAN or might become so, and the hybrid hasn't tested any other charge. The valence-band top is the perfect cell's highest level, moved by r²SCAN's step from its k-point to the true top, and the gap of 5.7 eV is HSE06's by our DFT code. These values leave out spin–orbit coupling, which narrows the ground state's gap by 0.04 eV.", "The study in r²SCAN has these doubts. At a charge of +2, but for the move of the valence-band top to HSE06's, holes are bound hardly more deeply than in the perfect crystal, if at all, and may lie on the host. So that charge isn't counted. By this method a hole also traps itself in the perfect crystal, by 0.46 eV, so no more than the rest of its depth binds it to the defect. Whether a charge more positive than +1 is stable isn't known, since that turns on an energy that this method can't give. The hybrid ran only on its structures, so a level beside a charge of +2 isn't settled here either.", "As the Fermi level rises through the gap, the defect's charge goes from +1 to 0, then −2. (+1/0) lies 1.10 eV above the valence-band top and 4.58 eV below the conduction-band bottom. (0/−2) lies 3.08 eV above the valence-band top and 2.60 eV below the conduction-band bottom. It takes more than one electron at once, but there the charge −1 lies 0.04 eV higher, so near that a negative U isn't shown.", "Counting from the valence-band top, the study from r²SCAN's energies, in the same gap, has (+2/+1) at 0.18 eV; (+1/0) at 1.12 eV; (0/−1) unsettled at 2.73 eV; (−1/−2) at 3.21 eV. That study's energy at a charge of −1 isn't plain r²SCAN's, whose self-interaction tends to spread a carrier. The trapped hole's energy is taken from its orbital, as calculated in the same structure without that carrier. Not all of that study's levels are settled.", "At a charge of −2, it has 2 W at 1.97 to 2.08 Å, 1 O at 2.39 Å and 1 Ca at 2.41 Å. At a charge of 0, it has 1 O at 1.51 Å. At a charge of +1, with one unpaired electron and 80% of the atoms' spin on two O, it has 1 O at 1.36 Å.", "At a charge of +2, HSE06 leaves a force of 1.7 eV/Å, net of any in the perfect cell, on an atom of a localised state that misses being stable by 0.21 eV, so that state might gain up to some tenths of an eV by relaxing. With self-interaction taken out, the study in r²SCAN traps a hole 3.21 eV from the valence-band top, at a charge of −1. Methods can differ by half an eV or more on such a carrier, even on one structure.", "The remaining notes are on the crystal's structure and ground state.", "The crystal's relaxation began in space group C2/c with 12 atoms in the primitive cell, and ended within 0.03 Å of the higher symmetry of space group I4_1/a.", "An estimate puts this formula's other structure higher. It rests on a stored DFT result in our DFT code's r²SCAN+rVV10, shifted by a fit to the scale of our DFT code's r²SCAN. Only the shift depends on a structure that a learned potential relaxed."]}, "run_times": {"this_property": ["Our DFT code, r²SCAN single point, 2 runs (12 atoms): 8 s (60 k-points) and 14 s (245 k-points) on 4 vCPUs (AMD EPYC).", "Our DFT code, HSE06 single point with band energies (12 atoms, 32 k-points, bands at 2 k-points): 32 s on 16 vCPUs (AMD EPYC).", "Our DFT code, r²SCAN single point with band energies (12 atoms, 128 k-points, bands at 4 k-points): 10 s on 4 vCPUs (AMD EPYC).", "Our DFT code, r²SCAN DFPT Γ-point phonons, permittivity and Born charges with their ground state (12 atoms, 60 k-points, 60-point k-mesh for the density and further k-points of its own for the field's response): 18 s on 16 vCPUs (AMD EPYC).", "pydefect, finite-size charge corrections, 29 runs: 2 to 3 s each on 4 vCPUs (AMD EPYC), summing to 69 s.", "Its runs, timed or not, include those on the perfect crystal, and the semilocal search for the defect's structures."]}}